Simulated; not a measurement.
{"formula": "BaSr4Ti5O15", "space_group": "P4/mmm", "property": "relaxed structure and formation energy", "method": {"name": "r²SCAN", "program": "dft", "known_error": "On oxides and halides in our tests, it missed measured formation enthalpies by 0.07 eV per atom and volumes by 1% on average. Its competing phases and elements may have used one too. Put on one zero, their energies agreed within 0.13 meV per atom in nine of ten, but about one magnetic run in fifty ended in another state."}, "notes": ["A learned potential took the relaxation's first steps, and DFT finished it. No distortion of lower symmetry was looked for, except any that an order of spins or orbitals brings, so the crystal may be unstable against one.", "The hull is built from a list of measured and predicted phases of these elements, in the same method. Most of those were relaxed by a learned potential and then loosely by DFT, which in a few left the potential's cell as it was.", "In our tests the cohesive energies of 22 transition metals missed by 0.4 eV per atom on average, and a compound carries its elements' errors in proportion.", "A label such as Sr1 counts that element's sites, in the structure's order.", "The formation energy is relative to bcc Ba, fcc Sr (ferromagnetic in r²SCAN, unlike the real metal; the moments lower that metal by about 8 meV per Sr atom), ω-Ti (lower in r²SCAN than its usual form) and O₂ molecules.", "Our list of phases has no other structure of this formula, so none was compared.", "The relaxed crystal is itself among the listed phases, one from the Materials Project.", "The gap in r²SCAN is typically 20 to 30% too narrow, by our tests."], "caution": "Some of these results are doubtful; see the notes after them.", "values": {"formation_energy_eV_per_atom": -3.441, "energy_above_hull_meV_per_atom": 3, "cohesive_energy_eV_per_atom": 6.45, "band_gap_eV": 2.23, "density_g_per_cm3": 5.31, "volume_Å3_per_atom": 12.09, "magnetic_order": "none", "dimensions_of_bonding": 3, "is_polar": false, "nearest_neighbours_Å": {"Ti–O": 1.94, "Sr–O": 2.74, "Ba–O": 2.78}, "neighbours": {"Ba": "12 O (4 at 2.78 and 8 at 2.84 Å) [BaO₁₂ cuboctahedron]", "Sr1 and Sr2": "12 O at 2.74 to 2.78 Å [SrO₁₂ cuboctahedron]", "Ti1, Ti2 and Ti3": "6 O at 1.94 to 2.03 Å [TiO₆ octahedron]", "O1": "2 Ti at 2.03 Å (180° apart) and 4 Ba at 2.78 Å", "O2, O3, O4 and O6": "2 Ti at 1.94 to 1.96 Å (180° apart) and 4 Sr at 2.76 to 2.78 Å", "O5": "2 Ti at 1.96 Å (178° apart), 2 Sr at 2.74 Å and 2 Ba at 2.84 Å"}, "shortest_distances_of_other_pairs_Å": {"Sr–Ti": 3.39, "Ba–Ti": 3.44, "Ti–Ti": 3.89, "Sr–Sr": 3.89, "Ba–Ba": 3.92, "Ba–Sr": 3.97}, "lowest_mixture_of_other_formulas": [{"formula": "SrTiO3", "space_group": "I4/mcm", "share_of_atoms": 0.8, "formation_energy_eV_per_atom": -3.454, "structure_is_from": "the Materials Project"}, {"formula": "BaTiO3", "space_group": "R3m", "share_of_atoms": 0.2, "formation_energy_eV_per_atom": -3.408, "structure_is_from": "the Materials Project"}], "energy_above_that_mixture_meV_per_atom": 3}, "measured": ["Measured on Ba0.2Sr0.8TiO3 (alloy, cubic perovskite, Pm-3m): density 5.317 g/cm³ (ceramic, X-ray (theoretical) density from measured unit cell volume, X-ray diffraction).", "Measured on Ba0.2Sr0.8TiO3 (alloy, Pm-3m): smallest direct gap 3.63 eV (film, optical transmission)."], "structure": {"cell": {"a": 3.925, "c": 19.623}, "sites": [["Ba", "1a", 0, 0, 0], ["Sr", "2g", 0, 0, 0.2023], ["Sr", "2g", 0, 0, 0.4007], ["Ti", "1d", 0.5, 0.5, 0.5], ["Ti", "2h", 0.5, 0.5, 0.1033], ["Ti", "2h", 0.5, 0.5, 0.3015], ["O", "1c", 0.5, 0.5, 0], ["O", "2e", 0, 0.5, 0.5], ["O", "2h", 0.5, 0.5, 0.2022], ["O", "2h", 0.5, 0.5, 0.4007], ["O", "4i", 0, 0.5, 0.1046], ["O", "4i", 0, 0.5, 0.3015]], "relaxed_in": "r²SCAN", "before_relaxation": {"source": "a calculated one from the Materials Project", "space_group": "P4/mmm", "cell": {"a": 3.957, "c": 19.777}, "sites": [["Ba", "1a", 0, 0, 0], ["Sr", "2g", 0, 0, 0.2007], ["Sr", "2g", 0, 0, 0.4], ["Ti", "1d", 0.5, 0.5, 0.5], ["Ti", "2h", 0.5, 0.5, 0.1026], ["Ti", "2h", 0.5, 0.5, 0.3004], ["O", "1c", 0.5, 0.5, 0], ["O", "2e", 0, 0.5, 0.5], ["O", "2h", 0.5, 0.5, 0.2011], ["O", "2h", 0.5, 0.5, 0.4001], ["O", "4i", 0, 0.5, 0.1038], ["O", "4i", 0, 0.5, 0.3001]]}}, "notes_on_the_results": {"notes": ["Through its 12 O, Ba shares faces with 4 Ba, 2 Sr and 8 Ti, and corners with 4 Ba and 8 Sr. Through its 12 O, Sr1 shares faces with 1 Ba, 5 Sr and 8 Ti, and corners with 4 Ba and 8 Sr. Through its 12 O, Sr2 shares faces with 6 Sr and 8 Ti, and corners with 12 Sr. Through their 6 O, Ti1 and Ti3 each share faces with 8 Sr, and corners with 6 Ti (Ti–O–Ti 180°). Through its 6 O, Ti2 shares faces with 4 Ba and 4 Sr, and corners with 6 Ti (Ti–O–Ti 178 to 180°).", "No moments survive from a start with parallel spins.", "Whether the band gap is direct is left open, since the calculated cell is nearly 5 copies of a smaller one, whose bands it folds together."]}, "run_times": {"relaxation_and_ground_state": ["The learned potential PET-MAD, first guess at the structure, which DFT may not use (25 atoms): 9 s on 4 vCPUs (AMD EPYC).", "r²SCAN single point, 2 runs (25 atoms): 22 s (32 k-points, spin-polarised) and 25 s (128 k-points) on 4 vCPUs (AMD EPYC).", "r²SCAN relaxation (25 atoms, 32 k-points, 4 steps): 18 s on 4 vCPUs (AMD EPYC).", "r²SCAN single point with band energies (25 atoms, 32 k-points, bands at 40 k-points): 10 s on 16 vCPUs (AMD EPYC).", "r²SCAN single point with band energies, 2 runs (25 atoms, 32 k-points): 13 s (bands at 10 k-points) and 14 s (bands at 7 k-points) on 4 vCPUs (AMD EPYC).", "Together these used 9.4 vCPU-minutes."]}}